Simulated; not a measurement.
{"formula": "Sr3Ce2ThN6", "space_group": "C2/m", "property": "refractive index and optical absorption", "method": {"name": "r²SCAN by independent particles, moved to HSE06's gap, without excitons, local fields, phonons or spin–orbit coupling", "program": "dft", "known_error": "In our tests on 54 crystals with direct gaps over 1.2 eV, it missed the refractive index measured below the gap by 3% on average, while Abbe numbers were about a quarter too high, and absorption near the edge was often only half the measured."}, "notes": ["r²SCAN misplaces the f levels of Ce, so the transitions from or to them are unreliable.", "The onsets share the error of HSE06's gap. In our three tests on gaps that end in an empty f level, HSE06 without spin–orbit coupling lay 0 to 1.1 eV above the measured optical gap.", "Coordinates of k are in the reciprocal axes of the conventional cell.", "The remaining notes are on the crystal's structure and ground state.", "The gap in r²SCAN is typically 20 to 30% too narrow, by our tests.", "With spin–orbit coupling a gap in r²SCAN is usually too narrow, so it needn't be nearer the real one than the gap without."], "caution": "Some of these results are doubtful; see the notes after them.", "values": {"refractive_index_at_long_wavelengths": 2.68, "electronic_permittivity": 7.18, "refractive_index_at_589_nm": 3.32, "refractive_index_at_589_nm_by_polarisation": {"perpendicular to the ab plane": 2.9, "along a": 3.51, "along b": 3.52}, "birefringence_at_long_wavelengths": 0.221, "birefringence_at_589_nm": 0.615, "abbe_number": null, "onset_of_direct_absorption_at_1_per_μm_eV": 2.09, "onset_above_band_gap_eV": 0.06, "onset_of_direct_absorption_at_10_per_μm_eV": 2.38, "direct_absorption_at_589_nm_per_μm": 1.6, "efficiency_of_an_ideal_solar_cell_0.5_μm_thick_by_direct_absorption_percent": 20.2}, "structure": {"cell": {"a": 6.353, "b": 11.003, "c": 6.381, "beta": 109.37}, "sites": [["Sr", "2a", 0, 0, 0], ["Sr", "4g", 0, 0.3313, 0], ["Ce", "4h", 0, 0.1664, 0.5], ["Th", "2d", 0, 0.5, 0.5], ["N", "4i", 0.2316, 0, 0.7084], ["N", "8j", 0.2383, 0.3312, 0.7084]], "relaxed_in": "r²SCAN", "starting_structure": "a calculated one from the Alexandria database"}, "ground_state": {"method": "r²SCAN", "program": "dft", "energy_above_hull_meV_per_atom": 3, "magnetic_order": "none"}, "notes_on_the_results": {"notes": ["Every transition is moved up by 0.62 eV, which makes the least direct gap 2.03 eV, as in HSE06. That is also its band gap.", "The transition across r²SCAN's least direct gap, at the zone-boundary point k = (0, 1, 0), is forbidden or nearly so: its Kane energy 2|p|²/m is under 0.01 eV. No transition at that point up to 3.0 eV higher has a mean Kane energy of 1 eV.", "Some polarisation reaches 1 per μm at 2.08 eV, and at 2.30 eV all of them do, a spread of 0.22 eV. The first polarisation lies along a and the last perpendicular to the ab plane, 89° apart.", "Up to 9 eV, the mean ε₂, smoothed by 0.1 eV, has peaks of 6.7 at 2.7 eV and 6.2 at 3.9 eV.", "Light of 589 nm lies above the direct gap, so the index there is the real part of a complex one, which we haven't tested and which can change fast with the wavelength. The mean index rises by 0.3900 from 656 to 486 nm, for an Abbe number of 6.0, which doesn't count, since the crystal absorbs at or near those wavelengths.", "Sunlight (AM1.5G) offers 14.0 mA/cm² above the band gap of 2.03 eV, of which a film 500 nm thick on a mirror, with no reflection at its front, absorbs 12.7. With only the radiative loss of a perfect absorber with that gap, a film's efficiency would be 20.2%.", "Spin–orbit coupling, which is left out, narrows the least direct gap by 0.18 eV, and may move the onsets by as much. The absorption at 589 nm could then be much stronger."]}, "run_times": {"this_property": ["HSE06 single point with band energies (12 atoms, 84 k-points, bands at 7 k-points): 3.2 min on 16 vCPUs (AMD EPYC).", "r²SCAN single point with independent-particle optics (12 atoms, 84 k-points, 142 bands, k·p interpolation between the k-points): 2.2 min on 4 vCPUs (AMD EPYC).", "r²SCAN single point with independent-particle optics (12 atoms, 84 k-points, 1 k-point for the optics, 68 empty bands): 20 s on 4 vCPUs (AMD EPYC).", "Together these used 61 vCPU-minutes."]}}